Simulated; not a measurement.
{"formula": "Tl2HgGeTe4", "space_group": "I-42m", "property": "Seebeck coefficient against doping and temperature", "of": {"carriers": "electrons"}, "method": {"name": "Boltzmann equation at a constant relaxation time, on r²SCAN's bands with spin–orbit coupling and without rVV10", "program": "The DFT code and BoltzTraP2 26.3.1", "known_error": "In our tests on six undoped semimetals at 300 K, it had the wrong sign in four, and missed the measured coefficients by 9 to 177 μV/K. In later tests with the DFT code on ScAs and WSi₂, whose bands overlap by over 1 eV, it had the right signs, and missed their small coefficients by up to 7 μV/K. In our tests on 18 doped crystals with gaps under 1 eV in r²SCAN, it missed 76 measured coefficients by 24 μV/K in the median, and nine in ten by under 100."}, "notes": ["BoltzTraP2 interpolated the bands from 221 k-points that symmetry leaves distinct, and misses further points near the edges by about 1 meV.", "The undoped values hang on the gap, and the coefficient above all on the assumption that electrons and holes have the same relaxation time.", "Each mass is that of one parabolic band with as many electrons and the same conductivity or Seebeck coefficient. Those are of the electrons alone, and count the undoped crystal's own among them.", "The values without an axis are for grains of all orientations side by side.", "While one sign of carrier conducts, the coefficient depends on how the relaxation time changes with energy, and not on its length. The second set of values has scattering in proportion to the density of states, which in doped crystals missed measurements by more, nearly always falling short, and sometimes had the wrong sign.", "Doping only moves the Fermi level in the static crystal's bands, which is crude at 10²¹ per cm³. Phonon drag and polarons are left out, and whether the crystal can be so doped or so heated isn't calculated.", "The remaining notes are on the crystal's structure and ground state.", "The ground state's two gaps alone don't show whether spin–orbit coupling has inverted the bands."], "caution": "Some of these results are doubtful; see the notes after them.", "values": {"net_doping_per_cm3": [1e+18, 1e+19, 1e+20, 1e+21], "seebeck_coefficient_microvolt_per_K": {"300 K": [-227, -177, -60, -33], "600 K": [-144, -184, -125, -59], "900 K": [-133, -151, -170, -79]}, "seebeck_coefficient_with_scattering_by_density_of_states_microvolt_per_K": {"300 K": [-224, -128, -13, -4], "600 K": [-145, -144, -41, 14], "900 K": [-112, -113, -71, 15]}, "seebeck_coefficient_by_axis_microvolt_per_K": {"a": {"300 K": [-192, -176, -59, -34], "600 K": [-105, -163, -124, -61], "900 K": [-105, -127, -167, -82]}, "c": {"300 K": [-295, -179, -61, -32], "600 K": [-227, -224, -128, -56], "900 K": [-189, -198, -177, -75]}}, "conductivity_over_relaxation_time_1e18_per_ohm_m_s": {"300 K": [0.34, 1.7, 14, 64], "600 K": [1.8, 2.4, 12, 60], "900 K": [4.2, 4.6, 11, 55]}, "conductivity_over_relaxation_time_by_axis_1e18_per_ohm_m_s": {"a": {"300 K": [0.34, 1.6, 13, 59], "600 K": [1.8, 2.4, 11, 56], "900 K": [4.2, 4.5, 10, 51]}, "c": {"300 K": [0.34, 1.9, 16, 74], "600 K": [1.7, 2.5, 14, 69], "900 K": [4.1, 4.6, 12, 62]}}, "undoped_seebeck_coefficient_microvolt_per_K": {"300 K": -166, "600 K": -136, "900 K": -130}, "undoped_seebeck_coefficient_with_scattering_by_density_of_states_microvolt_per_K": {"300 K": -212, "600 K": -143, "900 K": -112}, "undoped_seebeck_coefficient_by_axis_microvolt_per_K": {"a": {"300 K": -108, "600 K": -96, "900 K": -102}, "c": {"300 K": -300, "600 K": -225, "900 K": -188}}, "undoped_conductivity_over_relaxation_time_1e18_per_ohm_m_s": {"300 K": 0.26, "600 K": 1.7, "900 K": 4.2}, "undoped_conductivity_over_relaxation_time_by_axis_1e18_per_ohm_m_s": {"a": {"300 K": 0.27, "600 K": 1.8, "900 K": 4.2}, "c": {"300 K": 0.23, "600 K": 1.6, "900 K": 4.1}}, "undoped_carriers_of_each_sign_per_cm3": {"300 K": 1.1e+18, "600 K": 8.8e+18, "900 K": 2.7e+19}, "fermi_level_above_the_conduction_band_bottom_eV": {"300 K": [-0.03, 0.03, 0.18, 0.42], "600 K": [-0.03, 0.0, 0.15, 0.41], "900 K": [-0.02, -0.01, 0.1, 0.38]}, "conductivity_mass_in_electron_masses": {"300 K": [0.16, 0.16, 0.21, 0.44], "600 K": [0.19, 0.19, 0.23, 0.47], "900 K": [0.25, 0.25, 0.28, 0.51]}, "seebeck_mass_in_electron_masses": {"300 K": [0.37, 0.37, 0.44, 1.1], "600 K": [0.42, 0.43, 0.52, 1.0], "900 K": [0.54, 0.55, 0.62, 0.92]}, "highest_power_factor_over_relaxation_time_1e10_W_per_m_K2_s": {"300 K": 8.6, "600 K": 25, "900 K": 42}, "doping_at_that_power_factor_per_cm3": {"300 K": 6e+20, "600 K": 5e+20, "900 K": 4e+20}, "seebeck_coefficient_at_that_power_factor_microvolt_per_K": {"300 K": -42, "600 K": -79, "900 K": -115}, "with_a_coefficient_of_at_least_100_microvolt_per_K": {"highest_power_factor_over_relaxation_time_1e10_W_per_m_K2_s": {"300 K": 5.8, "600 K": 22}, "doping_at_that_power_factor_per_cm3": {"300 K": 2e+19, "600 K": 2e+20}, "seebeck_coefficient_at_that_power_factor_microvolt_per_K": {"300 K": -130, "600 K": -100}}, "gap_of_these_bands_eV": 0.1}, "structure": {"cell": {"a": 8.421, "c": 7.121}, "sites": [["Tl", "4c", 0, 0.5, 0], ["Hg", "2a", 0, 0, 0], ["Ge", "2b", 0, 0, 0.5], ["Te", "8i", 0.1749, 0.1749, 0.2763]], "relaxed_in": "r²SCAN+rVV10", "starting_structure": "a measured one from the Crystallography Open Database"}, "ground_state": {"method": "r²SCAN+rVV10", "program": "dft", "energy_above_hull_meV_per_atom": 0, "magnetic_order": "none"}, "notes_on_the_results": {"notes": ["The undoped crystal's own electrons and holes change the coefficient by 10 μV/K or more up to 10¹⁸ per cm³ at 300 K, up to 10¹⁹ at 600 K and up to 10²⁰ at 900 K, and the second set's often at heavier doping and lower temperature too. Those values hang on the gap, and on giving electrons and holes the same relaxation time. r²SCAN usually makes a gap too narrow. HSE06 gives these bands a gap of 0.32 eV.", "The bands have a gap of 0.10 eV, against a gap of 0.18 eV without spin–orbit coupling. A narrow gap or an overlap can change much with the method, and these results with it.", "Within 0.3 eV of their bottom, the conduction bands have minima at a point near k = (0.5, 0.49, 0.26) (4 valleys) and at a point near k = (0, 0, 0.81) (2 valleys, 0.23 eV higher). Here k is in the reciprocal axes of the conventional cell. Valleys with a barrier of under 15 meV between them count as one.", "The highest power factor is sought among the dopings of 10¹⁷ to 10²¹ per cm³ that give the coefficient the carriers' own sign, and leave the Fermi level within 0.5 eV of the gap. At 300 and 600 K its coefficient is under 100 μV/K in size, so the carriers' own conduction of heat would leave a poor thermoelectric.", "The remaining notes are on the crystal's structure and ground state.", "In r²SCAN+rVV10, a gap as narrow as this crystal's is often half the real one, or less."]}, "run_times": {"this_property": ["r²SCAN single point, 2 runs (8 atoms): 9 s (32 k-points) and 23 s (192 k-points) on 4 vCPUs (AMD EPYC).", "r²SCAN single point with band energies, 3 runs (8 atoms, 5×5×5 k-mesh): from 19 s (bands at 10 k-points) to 35 s (bands at 60 k-points) on 4 vCPUs (AMD EPYC), summing to 76 s.", "r²SCAN+SOC single point with band energies, 4 runs (8 atoms, 72 k-points): from 25 s (bands at 27 k-points) to 40 s (bands at 35 k-points) on 16 vCPUs (Intel Xeon), summing to 2.4 min.", "BoltzTraP2, band interpolation and Boltzmann transport (8 atoms, 12 bands, 221 irreducible k-points): 8 s on 4 vCPUs (AMD EPYC).", "BoltzTraP2, band interpolation and search for valleys (8 atoms, 12 bands, 221 irreducible k-points): 5 s on 4 vCPUs (AMD EPYC).", "Together these used 46 vCPU-minutes."]}}